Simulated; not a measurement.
{"formula": "RbInAl2Cl8", "space_group": "R-3", "property": "relaxed structure and formation energy", "method": {"name": "r²SCAN+rVV10", "program": "dft"}, "notes": ["A learned potential took the relaxation's first steps, and DFT finished it. No distortion of lower symmetry was looked for, except any that an order of spins or orbitals brings, so the crystal may be unstable against one.", "The hull is built from a list of measured and predicted phases of these elements, in the same method. Most of those were relaxed by a learned potential and then loosely by DFT, which in a few left the potential's cell as it was.", "A label such as Cl1 counts that element's sites, in the structure's order.", "The formation energy is relative to bcc Rb, fcc In, fcc Al and Cl₂ molecules.", "Our list of phases has no other structure of this formula, so none was compared.", "The gap of a halide in r²SCAN+rVV10 is typically 25 to 35% too narrow, by our tests."], "structure": {"cell": {"a": 6.683, "c": 26.832}, "sites": [["Rb", "3a", 0, 0, 0], ["In", "3b", 0, 0, 0.5], ["Al", "6c", 0, 0, 0.2585], ["Cl", "6c", 0, 0, 0.3383], ["Cl", "18f", 0.0012, 0.4073, 0.4351]], "relaxed_in": "r²SCAN+rVV10", "before_relaxation": {"source": "a calculated one from the Alexandria database", "space_group": "R-3", "cell": {"a": 6.867, "c": 29.014}, "sites": [["Rb", "3a", 0, 0, 0], ["In", "3b", 0, 0, 0.5], ["Al", "6c", 0, 0, 0.2571], ["Cl", "6c", 0, 0, 0.3312], ["Cl", "18f", 0.0119, 0.4004, 0.4341]]}}, "values": {"formation_energy_eV_per_atom": -1.848, "energy_above_hull_meV_per_atom": 9, "cohesive_energy_eV_per_atom": 3.64, "band_gap_eV": 4.48, "gap_is_direct": false, "least_direct_gap_eV": 4.5, "density_g_per_cm3": 2.58, "volume_Å3_per_atom": 28.83, "magnetic_order": "none", "dimensions_of_bonding": 3, "is_polar": false, "nearest_neighbours_Å": {"Al–Cl": 2.14, "In–Cl": 3.23, "Rb–Cl": 3.41}, "neighbours": {"Rb": "12 Cl (6 at 3.41 and 6 at 3.86 Å) [distorted RbCl₁₂ cuboctahedron]", "In": "6 Cl at 3.23 Å [InCl₆ octahedron, angles 86 to 94°]", "Al": "4 Cl (1 at 2.14 and 3 at 2.15 Å) [AlCl₄ tetrahedron]", "Cl1": "1 Al at 2.14 Å and 3 Rb at 3.86 Å", "Cl2": "1 Al at 2.15 Å, 1 In at 3.23 Å and 1 Rb at 3.41 Å"}, "lowest_mixture_of_other_formulas": [{"formula": "InAlCl4", "space_group": "P2_1/c", "share_of_atoms": 0.5, "formation_energy_eV_per_atom": -1.61, "structure_is_by_analogy": true}, {"formula": "RbAlCl4", "space_group": "P2_1/c", "share_of_atoms": 0.5, "formation_energy_eV_per_atom": -2.105, "structure_is_by_analogy": true}], "energy_above_that_mixture_meV_per_atom": 9}, "notes_on_the_results": {"notes": ["Through its 6 Cl, In shares corners with 6 Al. Through its 4 Cl, Al shares corners with 3 In. That count leaves out Rb.", "No moments survive from a start with parallel spins.", "The band gap is indirect, from a point near k = (0.21, −0.12, 1.47) to the zone-boundary point k = (0, 0, 1.5). At their nearest, the two edges' k-points lie 0.20 Å⁻¹ apart. The least direct gap lies at the zone-boundary point k = (0, 0, 1.5). Here k is in the reciprocal axes of the conventional cell."], "on_the_method": {"known_error": "On compounds with a large volume per atom in our tests, it missed measured formation enthalpies by 0.06 eV per atom and volumes by 1.7% on average. Its competing phases and elements may have used any of our builds. Put on one zero, their energies agreed within 0.13 meV per atom in nine of ten, but about one magnetic run in fifty ended in another state."}}, "run_times": {"relaxation_and_ground_state": ["The learned potential PET-MAD, first guess at the structure, which DFT may not use (12 atoms): 39 s on 4 vCPUs (AMD EPYC).", "r²SCAN+rVV10 single point (12 atoms, 32 k-points, spin-polarised): 20 s on 4 vCPUs (Intel Xeon).", "r²SCAN+rVV10 relaxation, 2 runs (12 atoms): 8 s (196 k-points, 2 steps) and 9 s (32 k-points, 7 steps) on 16 vCPUs (AMD EPYC).", "r²SCAN+rVV10 single point with band energies (12 atoms, 32 k-points, bands at 51 k-points): 5 s on 16 vCPUs (AMD EPYC).", "r²SCAN+rVV10 single point with band energies (12 atoms, 32 k-points, bands at 18 k-points): 16 s on 4 vCPUs (Intel Xeon).", "Together these used 11 vCPU-minutes."]}}